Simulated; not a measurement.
{"formula": "Cu2PdSnSe4", "space_group": "I-42m", "property": "orbital make-up of the electronic states", "method": {"name": "r²SCAN, with Löwdin's projections of the states", "program": "our DFT code", "known_error": "In our tests on 61 crystals, our DFT code and VASP agreed within 0.05 eV on a centre and 1 point on a share nine times in ten, but another choice of orbitals often changes a share by 10 to 60% of itself, and typically moves a centre by 0.1 eV, or by 0.3 for an early metal's d and 0.7 for a metal's p."}, "notes": ["Our DFT code projects the states on free atoms' orbitals, made orthogonal by Löwdin's method, and our own script averages over energy, so counts and shares are approximate.", "A shell's centre is the mean energy of the middle 80% of its filled states, over all its element's atoms, and its marks are the means around their 10% and 90% points. Its count includes its share of the bonds, so a formally empty shell has one too.", "Energies are from the Fermi level, and states are counted down to −12 eV, or −17 for Sn 5s, Sn 5p and Se 4p. A shell may have gaps between its marks, so its centre is a mean and needn't be a level. Weight in a distant band can pull a mark far out, and the centre too.", "Densities of states are of both spins, and are converged to about 5%, except beside narrow peaks and in dips. Those at the Fermi level are averaged over about 0.1 eV, so beside a steep edge they take in its tail.", "The rest of the states lies in shells that aren't named, such as most elements' outer s, or in no orbital, as between the atoms. Most metals' empty p shells aren't projected on, so their neighbours' counts and shares take in part of that weight.", "These states are calculated without spin–orbit coupling, which would split Se 4p and Sn 5p."], "values": {"filled_shells": {"Cu 3d": {"electrons_per_atom": 9.7, "centre_eV": -2.47, "lower_mark_eV": -4.1, "upper_mark_eV": -1.3}, "Pd 4d": {"electrons_per_atom": 9.1, "centre_eV": -2.44, "lower_mark_eV": -4.5, "upper_mark_eV": -0.6}, "Sn 5s": {"electrons_per_atom": 1.4, "centre_eV": -7.86, "lower_mark_eV": -13.2, "upper_mark_eV": -2.9}, "Sn 5p": {"electrons_per_atom": 2.0, "centre_eV": null, "lower_mark_eV": null, "upper_mark_eV": -1.2}, "Se 4p": {"electrons_per_atom": 4.6, "centre_eV": -3.75, "lower_mark_eV": -5.7, "upper_mark_eV": -0.8}}, "states_at_the_fermi_level_per_eV_per_atom": 0.69, "mean_states_per_eV_per_atom_in_ranges_from_the_fermi_level": {"−1.5 to 0 eV": 0.77, "−0.3 to 0 eV": 0.62, "0 to 0.3 eV": 0.58, "0 to 1.5 eV": 0.3}, "shares_at_the_fermi_level_percent": {"Se 4p": 49, "Pd 4d": 27, "Cu 3d": 15, "Sn 5p": 3, "Sn 5s": 1, "the rest": 5}, "states_at_the_fermi_level_per_eV_per_atom_of_its_element": {"Cu 3d": 0.41, "Pd 4d": 1.48, "Sn 5s": 0.046, "Sn 5p": 0.14, "Se 4p": 0.68}}, "structure": {"cell": {"a": 5.686, "c": 11.402}, "sites": [["Cu", "4d", 0, 0.5, 0.25], ["Pd", "2a", 0, 0, 0], ["Sn", "2b", 0, 0, 0.5], ["Se", "8i", 0.2396, 0.2396, 0.137]], "relaxed_in": "r²SCAN", "starting_structure": "a calculated one from the Alexandria database"}, "ground_state": {"method": "r²SCAN", "program": "our DFT code", "energy_above_hull_meV_per_atom": 97, "magnetic_order": "none"}, "notes_on_the_results": {"notes": ["Part of Sn 5p lies far down, among the s bands, which pull its lower mark down to −13.8 eV, and can pull its centre too, which comes out at −5.22 eV, so neither is given as a value.", "Within 1.5 eV of the Fermi level the density of states, per eV and atom and averaged over about 0.1 eV, is highest (1.41) at the lower end of that range. Within 1.5 eV of the Fermi level it is lowest (0.013) at +0.75 eV."]}, "run_times": {"this_property": ["Our DFT code, r²SCAN single point with density of states (8 atoms, 7×7×7 k-mesh, 13×13×13 k-mesh for the density of states): 19 s on 16 vCPUs (AMD EPYC)."]}}